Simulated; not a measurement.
{"formula": "C3H6N8Na2O4", "space_group": "P-1", "property": "Bader charges", "method": {"name": "r²SCAN+rVV10, with Bader's analysis of the density", "program": "our DFT code", "known_error": "In our tests on over 100 crystals, our DFT code's and VASP's mean charges of an element differed by 0.01 e in the median, and by about 0.3 e at most, in perchlorates, where our DFT code's match a calculation with all the electrons."}, "notes": ["Sites are numbered by element in the order of the structure's list, and are given only where an element's atoms differ by 0.05 e or more.", "A Bader charge is not an oxidation state: in a salt it's usually smaller, and in an alloy it also counts how the atoms share the space.", "Our own script averages the atoms' charges, and gives any maximum of the density on a bond between two like atoms of a non-metal or metalloid to those atoms.", "The remaining notes are on the crystal's structure and ground state.", "The gap in r²SCAN+rVV10 is typically 20 to 30% too narrow, by our tests."], "values": {"mean_charges_e": {"Na": 0.89, "C": 1.01, "O": -1.26, "N": -0.44, "H": 0.62}, "charges_of_unlike_sites_e": {"C1": 1.05, "C2": 1.0, "C3": 0.99, "O1": -1.2, "O2": -1.29, "O3": -1.3, "O4": -1.26, "N1": -0.71, "N2": -0.17, "N3": -0.7, "N4": -0.7, "N5": -0.18, "N6": -0.18, "N7": -0.7, "N8": -0.17}, "mean_basin_volumes_Å3": {"Na": 8.6, "C": 6.9, "O": 18.7, "N": 13.6, "H": 1.9}}, "structure": {"cell": {"a": 6.444, "b": 8.655, "c": 9.048, "alpha": 103.14, "beta": 91.44, "gamma": 105.41}, "sites": [["Na", "2i", 0.0792, 0.2111, 0.0638], ["Na", "2i", 0.4181, 0.2713, 0.375], ["C", "2i", 0.1864, 0.0654, 0.718], ["C", "2i", 0.2177, 0.956, 0.5754], ["C", "2i", 0.2462, 0.2445, 0.7365], ["O", "2i", 0.1085, 0.0063, 0.8226], ["O", "2i", 0.1433, 0.3868, 0.3019], ["O", "2i", 0.2607, 0.7776, 0.0335], ["O", "2i", 0.3838, 0.1242, 0.1242], ["N", "2i", 0.1894, 0.7939, 0.5629], ["N", "2i", 0.2243, 0.7341, 0.4209], ["N", "2i", 0.227, 0.3455, 0.869], ["N", "2i", 0.2698, -0.0041, 0.4435], ["N", "2i", 0.2721, 0.8546, 0.3494], ["N", "2i", 0.289, 0.4945, 0.8457], ["N", "2i", 0.3195, 0.331, 0.6335], ["N", "2i", 0.3443, 0.4869, 0.7039], ["H", "2i", 0.0128, 0.3399, 0.3483], ["H", "2i", 0.1739, 0.5069, 0.3379], ["H", "2i", 0.2663, 0.6659, 0.9757], ["H", "2i", 0.2699, 0.784, 0.1436], ["H", "2i", 0.3391, 0.0045, 0.0908], ["H", "2i", 0.5016, 0.1576, 0.0619]], "relaxed_in": "r²SCAN+rVV10", "starting_structure": "a measured one from the Crystallography Open Database"}, "ground_state": {"method": "r²SCAN+rVV10", "program": "our DFT code", "energy_above_hull_meV_per_atom": 222, "magnetic_order": "none"}, "run_times": {"this_property": ["Our DFT code, r²SCAN+rVV10 single point with Bader charges (46 atoms, 80 k-points): 29 s on 16 vCPUs (AMD EPYC)."]}}